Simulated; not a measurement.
{"material": "Cu on GaP(110)", "family": "semiconductors under one contact", "design": {"semiconductor": "GaP", "face": "(110)", "contact": "Cu"}, "name": "Cu on GaP(110)", "semiconductor": "GaP", "semiconductor_face": "(110)", "contact": "Cu", "contact_structure": "fcc", "contact_space_group": "Fm-3m", "spin": "none, so any magnetic order is left out", "terminating_element": null, "segregated_element": null, "method": "Periodic cells of alternating semiconductor and contact, each with two interfaces and its own orientation of the contact, which takes the strain. The learned potential PET-MAD chose each cell's endings and arrangement. Our DFT code then relaxed all but the semiconductor's middle in r²SCAN (PAW, 480 eV). A barrier joins r²SCAN's Fermi level to the bulk's HSE06 band edges through the electrostatic potential in that middle, with spin–orbit coupling in the valence edge. It and the interface energy are means of the cell's two interfaces. The interface energy is against the bulk semiconductor and the strained contact, whose strain energy is the learned potential's, at the chemical potentials given, and against the pure element for any added atoms. A relaxation has settled once its forces are under 0.12 eV/Å and the next step promises under 0.03 eV, or once they are under 0.35 eV/Å and two steps have gained under 0.03 eV.", "check_against_measurements": {"summary": "The calculated electron barriers were compared with 84 published values, for cleanly laid metals and a few silicides on 16 semiconductors, and their difference between two semiconductors under one contact was 0.42 eV off (root mean square), or 0.38 eV without two partly finished cases. Diamond, SiC, GaN and ZnO were then set aside, as their barriers had been 0.6 to 1.2 eV off in separate checks of changing the contact, and on the other eleven it was 0.30 eV off, against 0.58 eV for predicting none, with barriers that were 0.16 eV too low on average, and nearly 0.4 eV on ZnS, ZnTe and CdTe. The difference between two contacts on one III–V crystal was worse than predicting none, and so was that between two nitrides or other such compounds on Si or Ge. On Ge, counting a later comparison, six of the seven contacts that were calculated under 0.35 eV measure 0.49 to 0.60. The ordered alloys, InAs, GaSb, AlSb, AlP, BP, BAs, BeTe, CdSe, the polar faces of CdS, compound contacts on any of these but Si and Ge, hole barriers, interface energies and the effect of changing the face are unchecked.", "properties": {"electron barrier": {"bar": "missed, with an error in a change of 0.42 eV, against a bar of 0.40 and 1.50 for predicting no change, once two partly finished cases are counted", "least_change_taken_as_resolved": "0.45 eV"}}, "failed": {"a barrier's change between two contacts on one III–V crystal": "an error in a change of 0.22 eV, against a bar of 0.40 and 0.17 for predicting no change", "a barrier's change between two nitrides or other such compounds on Si or Ge": "an error in a change of 0.36 eV, against a bar of 0.40 and 0.26 for predicting no change"}}, "notes": ["every interface is clean and at 0 K; the search lets the outer 3 to 4 Å of each crystal mix, which for a reactive metal can take up most or all of the contact, as that may be only 11 Å thick", "the search is short and can miss the lowest arrangement, and the barriers have no image lowering or band bending", "VASP supplied the band edges' small steps from the k-mesh to the true extrema, and the spin–orbit shift", "the k-mesh is shifted to leave out the zone's centre, so states at a band's very edge aren't sampled; a negative barrier means that the Fermi level lies in the band, and its size is rough"], "caution": "Some of these results are doubtful; see the notes after them.", "electron_barrier_eV": 1.23, "hole_barrier_eV": 1.0, "hse06_band_gap_eV": 2.23, "interface_energy_J_per_m2": 1.1, "values_are": "means over the cells", "cells_without_a_result": 0, "barrier_standard_error_eV": 0.07, "barrier_standard_error_is": "from the 0.14 eV by which such a contact's cells usually scatter", "chemical_potentials_against_the_elements_eV": {"Ga": -0.53, "P": -0.53, "Cu": 0.0}, "cells": [{"contact_face": "(111)", "contact_strains_percent": [1.6, -0.5], "area_angstrom2": 84.0, "formula": "Cu105Ga60P60", "electron_barrier_eV": 1.17, "hole_barrier_eV": 1.06, "interface_energy_J_per_m2": 1.01, "k_mesh": [4, 2, 1], "largest_force_eV_per_angstrom": 0.03, "relaxation_settled": true, "thickest_mixed_layer_angstrom": 0.0, "contact_atoms": 105, "contact_atoms_over_3.6_angstrom_from_the_semiconductors": 75, "structure_from_the_learned_potential": {"lattice_angstrom": [[3.854, 5.45, 0.0], [-11.561, 5.45, 0.0], [-3.623, 2.724, 43.346]], "species": ["Cu", "Cu", "Cu", "Cu", "Cu", "Cu", "Cu", "Cu", "Cu", "Cu", "Cu", "Cu", "Cu", "Cu", "Cu", "Cu", "Cu", "Cu", "Cu", "Cu", "Cu", "Cu", "Cu", "Cu", "Cu", "Cu", "Cu", "Cu", "Cu", "Cu", "P", "P", "P", "P", "Ga", "Ga", "Ga", "Ga", "Ga", "Ga", "Ga", "Ga", "P", "P", "P", "P", "P", "P", "P", "P", "Ga", "Ga", "Ga", "Ga", "Ga", "Ga", "Ga", "Ga", "P", "P", "P", "P", "Ga", "P", "Ga", "P", "Ga", "P", "Ga", "P", "Ga", "P", "Ga", "P", "Ga", "P", "Ga", "P", "Ga", "P", "Ga", "P", "Ga", "P", "Ga", "P", "Ga", "P", "Ga", "P", "Ga", "P", "Ga", "P", "Ga", "P", "Ga", "P", "Ga", "P", "Ga", "P", "Ga", "P", "Ga", "P", "Ga", "P", "Ga", "P", "Ga", "P", "Ga", "P", "Ga", "P", "Ga", "P", "P", "P", "P", "P", "Ga", "Ga", "Ga", "Ga", "Ga", "Ga", "Ga", "Ga", "P", "P", "P", "P", "P", "P", "P", "P", "Ga", "Ga", "Ga", "Ga", "Ga", "Ga", "Ga", "Ga", "P", "P", "P", "P", "Cu", "Cu", "Cu", "Cu", "Cu", "Cu", "Cu", "Cu", "Cu", "Cu", "Cu", "Cu", "Cu", "Cu", "Cu", "Cu", "Cu", "Cu", "Cu", "Cu", "Cu", "Cu", "Cu", "Cu", "Cu", "Cu", "Cu", "Cu", "Cu", "Cu", "Cu", "Cu", "Cu", "Cu", "Cu", "Cu", "Cu", "Cu", "Cu", "Cu", "Cu", "Cu", "Cu", "Cu", "Cu", "Cu", "Cu", "Cu", "Cu", "Cu", "Cu", "Cu", "Cu", "Cu", "Cu", "Cu", "Cu", "Cu", "Cu", "Cu", "Cu", "Cu", "Cu", "Cu", "Cu", "Cu", "Cu", "Cu", "Cu", "Cu", "Cu", "Cu", "Cu", "Cu", "Cu"], "cartesian_positions_angstrom": [[-10.12, 6.018, -17.612], [-5.733, 6.399, -17.599], [-5.97, 8.932, -17.585], [-7.785, 4.947, -17.581], [0.923, 5.652, -17.562], [1.197, 3.098, -17.551], [-3.418, 5.317, -17.552], [-8.35, 9.994, -17.551], [-5.478, 3.845, -17.552], [-3.665, 7.853, -17.554], [-3.178, 2.738, -17.541], [-8.033, 7.498, -17.552], [-1.368, 6.75, -17.533], [-0.861, 1.661, -17.528], [-1.16, 4.183, -17.518], [-8.651, 6.119, -15.601], [-6.883, 10.073, -15.594], [0.316, 4.266, -15.552], [-4.285, 6.555, -15.538], [-3.999, 3.99, -15.528], [-6.533, 7.644, -15.515], [2.394, 5.674, -15.514], [0.61, 1.759, -15.508], [-6.313, 5.053, -15.524], [-2.185, 7.999, -15.461], [0.095, 6.874, -15.472], [-4.496, 9.108, -15.472], [-1.954, 5.369, -15.424], [-1.727, 2.842, -15.386], [-8.92, 8.626, -15.326], [-9.61, 6.935, -13.565], [-5.751, 6.78, -13.54], [-1.986, 1.486, -13.527], [-1.93, 6.885, -13.503], [-7.713, 5.346, -13.472], [-7.736, 10.952, -13.456], [-3.79, 5.346, -13.438], [-0.025, 5.433, -13.414], [-5.777, 8.154, -11.601], [-9.591, 8.216, -11.578], [-1.926, 8.182, -11.537], [-1.911, 2.736, -11.528], [-7.672, 9.567, -11.571], [-7.717, 4.066, -11.536], [0.018, 4.084, -11.531], [-3.843, 4.069, -11.512], [-9.617, 6.833, -9.654], [-5.785, 6.814, -9.649], [-1.908, 1.356, -9.624], [-1.92, 6.811, -9.622], [-7.679, 10.91, -9.626], [-7.707, 5.454, -9.62], [0.011, 5.461, -9.608], [-3.854, 5.466, -9.607], [-9.621, 8.183, -7.709], [-5.777, 8.174, -7.709], [-1.918, 2.729, -7.696], [-1.923, 8.181, -7.695], [-7.706, 4.086, -7.703], [-7.694, 9.543, -7.706], [-3.849, 4.087, -7.699], [0.01, 4.087, -7.699], [-7.704, 5.452, -5.775], [-5.778, 6.812, -5.784], [-3.852, 5.453, -5.772], [-1.925, 6.811, -5.778], [0.008, 0.004, -5.776], [-9.627, 6.816, -5.786], [0.004, 5.454, -5.772], [-1.922, 1.36, -5.779], [-5.781, 8.175, -3.854], [-7.708, 4.088, -3.854], [-5.781, 2.725, -3.854], [-3.854, 4.088, -3.854], [1.927, 2.725, -3.854], [-7.708, 9.538, -3.854], [-1.927, 2.725, -3.854], [0.0, 4.088, -3.854], [-7.708, 5.45, -1.927], [-5.781, 6.812, -1.927], [-3.854, 5.45, -1.927], [-1.927, 6.812, -1.927], [0.0, 0.0, -1.927], [-9.634, 6.812, -1.927], [0.0, 5.45, -1.927], [-1.927, 1.362, -1.927], [-5.781, 8.175, 0.0], [-7.708, 4.088, 0.0], [-1.927, 8.175, 0.0], [-3.854, 4.088, 0.0], [1.927, 2.725, 0.0], [-7.708, 9.538, 0.0], [-1.927, 2.725, 0.0], [0.0, 4.088, 0.0], [-7.708, 5.45, 1.927], [-5.781, 6.812, 1.927], [-3.854, 5.45, 1.927], [-1.927, 6.812, 1.927], [0.0, 0.0, 1.927], [-9.634, 6.812, 1.927], [0.0, 5.45, 1.927], [-1.927, 1.362, 1.927], [-5.781, 8.175, 3.854], [-7.708, 4.088, 3.854], [-5.781, 2.725, 3.854], [-3.854, 4.088, 3.854], [1.927, 2.725, 3.854], [-7.708, 9.538, 3.854], [-1.927, 2.725, 3.854], [0.0, 4.088, 3.854], [-7.711, 5.449, 5.775], [-5.784, 6.806, 5.776], [-3.853, 5.45, 5.778], [-1.927, 6.811, 5.783], [-0.005, -0.001, 5.775], [-9.64, 6.807, 5.776], [-0.004, 5.448, 5.778], [-1.931, 1.359, 5.782], [-7.712, 4.077, 7.698], [-7.716, 9.527, 7.698], [-0.011, 4.077, 7.702], [-3.854, 4.083, 7.705], [-9.644, 8.171, 7.697], [-5.786, 8.169, 7.697], [-1.927, 8.173, 7.711], [-1.935, 2.716, 7.711], [-7.718, 5.448, 9.61], [-7.728, 10.903, 9.609], [-0.016, 5.442, 9.621], [-3.846, 5.446, 9.627], [-5.783, 6.791, 9.62], [-9.649, 6.798, 9.623], [-1.949, 1.354, 9.65], [-1.928, 6.816, 9.652], [-7.724, 9.499, 11.51], [-7.717, 4.06, 11.525], [-0.031, 4.055, 11.538], [-3.845, 4.099, 11.57], [-5.792, 8.164, 11.527], [-9.659, 8.162, 11.545], [-1.91, 8.196, 11.575], [-1.944, 2.696, 11.601], [-7.751, 5.385, 13.42], [-7.676, 10.77, 13.44], [-3.916, 5.482, 13.452], [-0.044, 5.349, 13.465], [-9.656, 6.843, 13.499], [-5.871, 6.904, 13.516], [-1.926, 1.32, 13.541], [-1.943, 6.924, 13.568], [-5.164, 3.098, 15.343], [-5.664, 8.228, 15.394], [-9.748, 5.306, 15.426], [-0.752, 3.569, 15.452], [-7.702, 6.818, 15.47], [1.575, 2.481, 15.459], [-5.4, 5.608, 15.505], [-3.341, 7.138, 15.507], [1.293, 4.973, 15.53], [-7.947, 9.378, 15.517], [-2.791, 2.117, 15.515], [-0.526, 1.028, 15.548], [-7.482, 4.205, 15.554], [-3.129, 4.556, 15.591], [-1.038, 6.031, 15.604], [-6.464, 9.419, 17.514], [0.712, 3.599, 17.53], [-6.252, 6.87, 17.536], [-5.981, 4.305, 17.541], [-10.602, 6.523, 17.54], [-3.703, 3.204, 17.555], [-8.303, 5.439, 17.545], [-8.541, 7.979, 17.542], [-4.208, 8.305, 17.547], [-1.894, 7.238, 17.582], [-1.353, 2.176, 17.578], [2.752, 5.072, 17.575], [-3.949, 5.794, 17.586], [-1.631, 4.682, 17.593], [0.439, 6.163, 17.594], [-4.789, 6.976, 19.63], [-5.026, 9.524, 19.604], [-2.474, 5.883, 19.634], [-2.731, 8.431, 19.617], [-6.831, 5.52, 19.602], [-0.145, 4.788, 19.615], [-0.42, 7.336, 19.64], [-4.523, 4.425, 19.618], [2.169, 3.71, 19.608], [1.908, 6.255, 19.627], [-2.218, 3.34, 19.625], [-7.079, 8.074, 19.597], [-7.33, 10.607, 19.597], [0.116, 2.258, 19.611], [-9.14, 6.62, 19.608], [-3.318, 7.08, 21.683], [-7.423, 4.173, 21.679], [-0.998, 5.988, 21.677], [-5.118, 3.083, 21.681], [-5.37, 5.625, 21.681], [1.32, 4.905, 21.67], [-2.797, 1.996, 21.677], [-3.06, 4.537, 21.687], [-7.925, 9.261, 21.663], [-0.472, 0.905, 21.657], [-0.739, 3.448, 21.666], [-5.623, 8.173, 21.677], [-9.727, 5.266, 21.667], [-9.981, 7.812, 21.667], [-7.672, 6.717, 21.663], [-1.854, 7.18, 23.734], [-5.956, 4.278, 23.739], [0.471, 6.106, 23.731], [-3.655, 3.186, 23.732], [-3.908, 5.733, 23.75], [2.798, 5.012, 23.71], [-1.318, 2.101, 23.711], [-1.58, 4.648, 23.723], [-6.458, 9.371, 23.73], [-10.571, 6.466, 23.724], [0.732, 3.563, 23.713], [-4.165, 8.267, 23.75], [-8.266, 5.368, 23.735], [-8.511, 7.91, 23.726], [-6.219, 6.82, 23.742]]}, "structure_relaxed_in_r2scan": {"lattice_angstrom": [[3.854, 5.45, 0.0], [-11.561, 5.45, 0.0], [-3.614, 2.711, 43.337]], "species": ["Cu", "Cu", "Cu", "Cu", "Cu", "Cu", "Cu", "Cu", "Cu", "Cu", "Cu", "Cu", "Cu", "Cu", "Cu", "Cu", "Cu", "Cu", "Cu", "Cu", "Cu", "Cu", "Cu", "Cu", "Cu", "Cu", "Cu", "Cu", "Cu", "Cu", "P", "P", "P", "P", "Ga", "Ga", "Ga", "Ga", "Ga", "Ga", "Ga", "Ga", "P", "P", "P", "P", "P", "P", "P", "P", "Ga", "Ga", "Ga", "Ga", "Ga", "Ga", "Ga", "Ga", "P", "P", "P", "P", "Ga", "P", "Ga", "P", "Ga", "P", "Ga", "P", "Ga", "P", "Ga", "P", "Ga", "P", "Ga", "P", "Ga", "P", "Ga", "P", "Ga", "P", "Ga", "P", "Ga", "P", "Ga", "P", "Ga", "P", "Ga", "P", "Ga", "P", "Ga", "P", "Ga", "P", "Ga", "P", "Ga", "P", "Ga", "P", "Ga", "P", "Ga", "P", "Ga", "P", "Ga", "P", "Ga", "P", "Ga", "P", "P", "P", "P", "P", "Ga", "Ga", "Ga", "Ga", "Ga", "Ga", "Ga", "Ga", "P", "P", "P", "P", "P", "P", "P", "P", "Ga", "Ga", "Ga", "Ga", "Ga", "Ga", "Ga", "Ga", "P", "P", "P", "P", "Cu", "Cu", "Cu", "Cu", "Cu", "Cu", "Cu", "Cu", "Cu", "Cu", "Cu", "Cu", "Cu", "Cu", "Cu", "Cu", "Cu", "Cu", "Cu", "Cu", "Cu", "Cu", "Cu", "Cu", "Cu", "Cu", "Cu", "Cu", "Cu", "Cu", "Cu", "Cu", "Cu", "Cu", "Cu", "Cu", "Cu", "Cu", "Cu", "Cu", "Cu", "Cu", "Cu", "Cu", "Cu", "Cu", "Cu", "Cu", "Cu", "Cu", "Cu", "Cu", "Cu", "Cu", "Cu", "Cu", "Cu", "Cu", "Cu", "Cu", "Cu", "Cu", "Cu", "Cu", "Cu", "Cu", "Cu", "Cu", "Cu", "Cu", "Cu", "Cu", "Cu", "Cu", "Cu"], "cartesian_positions_angstrom": [[-10.135, 6.02, -17.599], [-5.748, 6.405, -17.584], [-5.991, 8.929, -17.584], [-7.801, 4.939, -17.583], [0.911, 5.647, -17.56], [1.179, 3.089, -17.543], [-3.433, 5.312, -17.551], [-8.363, 9.991, -17.556], [-5.491, 3.844, -17.558], [-3.676, 7.851, -17.549], [-3.188, 2.732, -17.536], [-8.046, 7.49, -17.543], [-1.387, 6.752, -17.523], [-0.878, 1.656, -17.516], [-1.171, 4.185, -17.524], [-8.663, 6.112, -15.602], [-6.897, 10.07, -15.603], [0.302, 4.258, -15.555], [-4.292, 6.555, -15.548], [-4.007, 3.973, -15.521], [-6.547, 7.645, -15.505], [2.369, 5.668, -15.511], [0.586, 1.764, -15.492], [-6.321, 5.044, -15.537], [-2.196, 7.998, -15.451], [0.085, 6.874, -15.49], [-4.504, 9.097, -15.461], [-1.97, 5.368, -15.423], [-1.732, 2.845, -15.375], [-8.927, 8.624, -15.331], [-9.594, 6.941, -13.574], [-5.748, 6.77, -13.544], [-1.977, 1.484, -13.528], [-1.916, 6.885, -13.494], [-7.714, 5.319, -13.492], [-7.727, 10.93, -13.478], [-3.781, 5.34, -13.459], [-0.018, 5.416, -13.438], [-5.775, 8.154, -11.608], [-9.587, 8.217, -11.585], [-1.921, 8.191, -11.534], [-1.907, 2.743, -11.536], [-7.667, 9.568, -11.565], [-7.716, 4.065, -11.53], [0.024, 4.084, -11.531], [-3.839, 4.073, -11.513], [-9.614, 6.837, -9.656], [-5.782, 6.816, -9.653], [-1.906, 1.359, -9.63], [-1.916, 6.813, -9.625], [-7.677, 10.912, -9.632], [-7.708, 5.455, -9.627], [0.015, 5.459, -9.62], [-3.852, 5.466, -9.618], [-9.62, 8.18, -7.715], [-5.776, 8.17, -7.716], [-1.917, 2.726, -7.707], [-1.92, 8.178, -7.702], [-7.704, 4.088, -7.704], [-7.692, 9.545, -7.707], [-3.846, 4.09, -7.701], [0.011, 4.09, -7.701], [-7.706, 5.449, -5.78], [-5.777, 6.813, -5.783], [-3.851, 5.45, -5.778], [-1.922, 6.814, -5.778], [0.006, 0.001, -5.78], [-9.628, 6.818, -5.785], [0.005, 5.45, -5.778], [-1.921, 1.365, -5.779], [-5.781, 8.175, -3.854], [-7.708, 4.088, -3.854], [-5.781, 2.725, -3.854], [-3.854, 4.088, -3.854], [1.927, 2.725, -3.854], [-7.708, 9.538, -3.854], [-1.927, 2.725, -3.854], [0.0, 4.088, -3.854], [-7.708, 5.45, -1.927], [-5.781, 6.812, -1.927], [-3.854, 5.45, -1.927], [-1.927, 6.812, -1.927], [0.0, 0.0, -1.927], [-9.634, 6.812, -1.927], [0.0, 5.45, -1.927], [-1.927, 1.362, -1.927], [-5.781, 8.175, 0.0], [-7.708, 4.088, 0.0], [-1.927, 8.175, 0.0], [-3.854, 4.088, 0.0], [1.927, 2.725, 0.0], [-7.708, 9.538, 0.0], [-1.927, 2.725, 0.0], [0.0, 4.088, 0.0], [-7.708, 5.45, 1.927], [-5.781, 6.812, 1.927], [-3.854, 5.45, 1.927], [-1.927, 6.812, 1.927], [0.0, 0.0, 1.927], [-9.634, 6.812, 1.927], [0.0, 5.45, 1.927], [-1.927, 1.362, 1.927], [-5.781, 8.175, 3.854], [-7.708, 4.088, 3.854], [-5.781, 2.725, 3.854], [-3.854, 4.088, 3.854], [1.927, 2.725, 3.854], [-7.708, 9.538, 3.854], [-1.927, 2.725, 3.854], [0.0, 4.088, 3.854], [-7.714, 5.447, 5.78], [-5.786, 6.812, 5.779], [-3.858, 5.448, 5.782], [-1.932, 6.815, 5.785], [-0.008, -0.003, 5.779], [-9.64, 6.81, 5.777], [-0.009, 5.446, 5.781], [-1.934, 1.36, 5.783], [-7.718, 4.082, 7.703], [-7.721, 9.533, 7.701], [-0.016, 4.081, 7.704], [-3.859, 4.089, 7.71], [-9.649, 8.169, 7.704], [-5.792, 8.168, 7.708], [-1.933, 8.174, 7.719], [-1.943, 2.714, 7.718], [-7.724, 5.449, 9.624], [-7.737, 10.906, 9.619], [-0.028, 5.445, 9.628], [-3.852, 5.452, 9.638], [-5.79, 6.798, 9.631], [-9.656, 6.803, 9.626], [-1.958, 1.359, 9.655], [-1.935, 6.827, 9.66], [-7.736, 9.507, 11.511], [-7.724, 4.066, 11.532], [-0.046, 4.055, 11.532], [-3.851, 4.109, 11.574], [-5.804, 8.178, 11.538], [-9.669, 8.174, 11.542], [-1.917, 8.205, 11.59], [-1.959, 2.692, 11.613], [-7.762, 5.39, 13.442], [-7.684, 10.767, 13.459], [-3.92, 5.483, 13.476], [-0.061, 5.32, 13.485], [-9.667, 6.85, 13.491], [-5.88, 6.914, 13.524], [-1.939, 1.307, 13.545], [-1.935, 6.936, 13.584], [-5.161, 3.089, 15.362], [-5.663, 8.218, 15.408], [-9.742, 5.3, 15.414], [-0.737, 3.566, 15.452], [-7.698, 6.807, 15.504], [1.576, 2.476, 15.459], [-5.41, 5.601, 15.505], [-3.348, 7.133, 15.514], [1.313, 4.965, 15.52], [-7.94, 9.36, 15.51], [-2.783, 2.123, 15.516], [-0.516, 1.032, 15.556], [-7.484, 4.192, 15.553], [-3.127, 4.551, 15.591], [-1.035, 6.026, 15.607], [-6.462, 9.429, 17.518], [0.72, 3.608, 17.535], [-6.239, 6.881, 17.541], [-5.982, 4.315, 17.552], [-10.592, 6.535, 17.536], [-3.686, 3.211, 17.563], [-8.302, 5.445, 17.546], [-8.53, 7.983, 17.545], [-4.192, 8.308, 17.556], [-1.883, 7.245, 17.574], [-1.346, 2.181, 17.574], [2.757, 5.086, 17.571], [-3.95, 5.798, 17.583], [-1.632, 4.694, 17.594], [0.447, 6.169, 17.584], [-4.788, 6.977, 19.632], [-5.018, 9.522, 19.601], [-2.474, 5.884, 19.626], [-2.73, 8.432, 19.622], [-6.828, 5.527, 19.599], [-0.144, 4.797, 19.616], [-0.422, 7.34, 19.636], [-4.518, 4.424, 19.62], [2.177, 3.713, 19.606], [1.908, 6.256, 19.623], [-2.212, 3.341, 19.627], [-7.079, 8.086, 19.603], [-7.326, 10.619, 19.596], [0.115, 2.272, 19.61], [-9.139, 6.623, 19.606], [-3.318, 7.078, 21.679], [-7.421, 4.174, 21.68], [-1.005, 5.99, 21.668], [-5.121, 3.084, 21.684], [-5.372, 5.622, 21.677], [1.324, 4.897, 21.674], [-2.796, 1.989, 21.67], [-3.057, 4.532, 21.69], [-7.926, 9.267, 21.668], [-0.476, 0.91, 21.646], [-0.743, 3.454, 21.672], [-5.621, 8.169, 21.676], [-9.724, 5.26, 21.666], [-9.976, 7.804, 21.659], [-7.675, 6.722, 21.655], [-1.861, 7.172, 23.733], [-5.956, 4.267, 23.742], [0.466, 6.093, 23.721], [-3.654, 3.177, 23.73], [-3.913, 5.725, 23.745], [2.794, 5.01, 23.71], [-1.327, 2.097, 23.708], [-1.581, 4.641, 23.725], [-6.457, 9.36, 23.732], [-10.571, 6.453, 23.711], [0.734, 3.551, 23.715], [-4.167, 8.262, 23.744], [-8.268, 5.362, 23.73], [-8.516, 7.907, 23.722], [-6.223, 6.808, 23.734]]}}, {"contact_face": "(111)", "contact_strains_percent": [1.6, -0.5], "area_angstrom2": 84.0, "formula": "Cu105Ga60P60", "electron_barrier_eV": 1.27, "hole_barrier_eV": 0.97, "interface_energy_J_per_m2": 1.1, "k_mesh": [4, 4, 1], "largest_force_eV_per_angstrom": 0.027, "relaxation_settled": true, "thickest_mixed_layer_angstrom": 0.0, "contact_atoms": 105, "contact_atoms_over_3.6_angstrom_from_the_semiconductors": 75, "structure_from_the_learned_potential": {"lattice_angstrom": [[-7.707, 0.0, 0.0], [-3.854, -10.9, 0.0], [-2.536, -5.33, 43.416]], "species": ["Cu", "Cu", "Cu", "Cu", "Cu", "Cu", "Cu", "Cu", "Cu", "Cu", "Cu", "Cu", "Cu", "Cu", "Cu", "Cu", "Cu", "Cu", "Cu", "Cu", "Cu", "Cu", "Cu", "Cu", "Cu", "Cu", "Cu", "Cu", "Cu", "Cu", "P", "P", "P", "Ga", "P", "Ga", "Ga", "Ga", "Ga", "P", "Ga", "Ga", "P", "Ga", "P", "P", "P", "P", "P", "P", "Ga", "Ga", "Ga", "Ga", "Ga", "Ga", "Ga", "Ga", "P", "P", "P", "P", "Ga", "P", "Ga", "P", "Ga", "P", "Ga", "P", "Ga", "P", "Ga", "P", "Ga", "P", "Ga", "P", "Ga", "P", "Ga", "P", "Ga", "P", "Ga", "P", "Ga", "P", "Ga", "P", "Ga", "P", "Ga", "P", "Ga", "P", "Ga", "P", "Ga", "P", "Ga", "P", "Ga", "P", "Ga", "P", "Ga", "P", "Ga", "P", "Ga", "P", "Ga", "P", "Ga", "P", "Ga", "P", "P", "P", "P", "P", "Ga", "Ga", "Ga", "Ga", "Ga", "Ga", "Ga", "Ga", "P", "P", "P", "P", "P", "Ga", "P", "P", "Ga", "Ga", "P", "Ga", "Ga", "Ga", "Ga", "P", "Ga", "P", "P", "P", "Cu", "Cu", "Cu", "Cu", "Cu", "Cu", "Cu", "Cu", "Cu", "Cu", "Cu", "Cu", "Cu", "Cu", "Cu", "Cu", "Cu", "Cu", "Cu", "Cu", "Cu", "Cu", "Cu", "Cu", "Cu", "Cu", "Cu", "Cu", "Cu", "Cu", "Cu", "Cu", "Cu", "Cu", "Cu", "Cu", "Cu", "Cu", "Cu", "Cu", "Cu", "Cu", "Cu", "Cu", "Cu", "Cu", "Cu", "Cu", "Cu", "Cu", "Cu", "Cu", "Cu", "Cu", "Cu", "Cu", "Cu", "Cu", "Cu", "Cu", "Cu", "Cu", "Cu", "Cu", "Cu", "Cu", "Cu", "Cu", "Cu", "Cu", "Cu", "Cu", "Cu", "Cu", "Cu"], "cartesian_positions_angstrom": [[-6.058, -4.869, -17.654], [-3.496, -9.205, -17.626], [-6.064, -9.221, -17.637], [-0.938, -0.51, -17.631], [-6.054, -0.517, -17.622], [-8.641, -4.863, -17.606], [-3.487, -0.497, -17.618], [-7.354, -2.709, -17.591], [-8.638, -9.218, -17.601], [-2.209, -2.683, -17.588], [-3.478, -4.855, -17.578], [-4.755, -2.696, -17.578], [-7.348, -7.11, -17.538], [-4.801, -7.066, -17.536], [-9.899, -7.052, -17.506], [-7.322, -5.621, -15.673], [-4.774, -9.921, -15.637], [-9.955, -9.921, -15.62], [-4.815, -5.549, -15.601], [-7.366, -1.198, -15.606], [-6.052, -3.322, -15.582], [-7.342, -9.894, -15.606], [-4.744, -1.18, -15.549], [-8.635, -3.342, -15.517], [-2.234, -1.186, -15.52], [-2.176, -5.575, -15.468], [-3.459, -3.349, -15.455], [-3.508, -7.668, -15.435], [-6.057, -7.783, -15.346], [-8.661, -7.753, -15.233], [-5.791, -9.384, -13.582], [-5.836, -4.268, -13.569], [-1.982, -3.99, -13.53], [-7.587, 0.17, -13.514], [-9.454, -9.318, -13.47], [-3.799, -5.59, -13.43], [-3.814, -0.043, -13.43], [-7.871, -5.58, -13.377], [-5.781, -2.778, -11.676], [-7.659, -1.322, -11.668], [-1.893, -2.673, -11.578], [-5.782, -8.147, -11.557], [-3.86, -1.394, -11.553], [-9.624, -8.161, -11.442], [-3.836, -6.83, -11.482], [-7.72, -6.818, -11.438], [-5.773, -4.051, -9.662], [-5.774, -9.561, -9.662], [-1.904, -4.052, -9.645], [-9.634, -9.576, -9.588], [-7.699, -0.029, -9.661], [-3.851, -0.017, -9.62], [-3.843, -5.404, -9.608], [-7.688, -5.409, -9.57], [-5.769, -8.18, -7.723], [-5.774, -2.713, -7.712], [-1.92, -2.72, -7.695], [-9.631, -8.169, -7.687], [-7.706, -1.364, -7.716], [-3.848, -6.802, -7.705], [-3.844, -1.364, -7.692], [-7.698, -6.815, -7.686], [-7.7, -5.447, -5.767], [-9.632, -9.538, -5.773], [-3.854, -5.447, -5.773], [-5.774, -9.534, -5.788], [-3.847, 0.007, -5.772], [-5.778, -4.083, -5.788], [0.003, 0.001, -5.782], [-1.923, -4.091, -5.78], [-5.781, -2.725, -3.854], [-7.708, -6.812, -3.854], [-1.927, -2.725, -3.854], [-3.854, -6.812, -3.854], [-5.781, -8.175, -3.854], [-3.854, -1.362, -3.854], [-9.634, -8.175, -3.854], [-7.708, -1.362, -3.854], [-3.854, 0.0, -1.927], [-5.781, -4.088, -1.927], [0.0, 0.0, -1.927], [-1.927, -4.088, -1.927], [-3.854, -5.45, -1.927], [-5.781, -9.538, -1.927], [-7.708, -5.45, -1.927], [-9.634, -9.538, -1.927], [-5.781, -8.175, 0.0], [-3.854, -1.362, 0.0], [-9.634, -8.175, 0.0], [-7.708, -1.362, 0.0], [-1.927, -2.725, 0.0], [-3.854, -6.812, 0.0], [-5.781, -2.725, 0.0], [-7.708, -6.812, 0.0], [-3.854, -5.45, 1.927], [-5.781, -9.538, 1.927], [-7.708, -5.45, 1.927], [-9.634, -9.538, 1.927], [-7.708, 0.0, 1.927], [-1.927, -4.088, 1.927], [-3.854, 0.0, 1.927], [-5.781, -4.088, 1.927], [-1.927, -2.725, 3.854], [-3.854, -6.812, 3.854], [-5.781, -2.725, 3.854], [-7.708, -6.812, 3.854], [-9.634, -8.175, 3.854], [-7.708, -1.362, 3.854], [-5.781, -8.175, 3.854], [-3.854, -1.362, 3.854], [-7.714, -0.001, 5.775], [-1.928, -4.087, 5.788], [-3.852, -0.001, 5.771], [-5.784, -4.093, 5.77], [-7.712, -5.452, 5.784], [-9.637, -9.546, 5.778], [-3.854, -5.447, 5.775], [-5.784, -9.537, 5.786], [-3.856, -1.372, 7.689], [-3.856, -6.822, 7.694], [-7.713, -1.361, 7.705], [-7.718, -6.821, 7.714], [-5.788, -2.726, 7.686], [-9.639, -8.18, 7.696], [-5.786, -8.17, 7.713], [-1.928, -2.738, 7.726], [-3.851, 0.029, 9.578], [-7.716, 0.034, 9.608], [-3.868, -5.479, 9.623], [-7.715, -5.491, 9.66], [-5.796, -4.137, 9.582], [-9.63, -9.515, 9.644], [-5.79, -9.513, 9.66], [-1.938, -4.123, 9.665], [-3.888, -1.382, 11.447], [-5.793, -2.722, 11.432], [-7.714, -1.398, 11.478], [-3.884, -6.861, 11.553], [-1.952, -2.717, 11.568], [-9.624, -8.14, 11.579], [-7.678, -6.797, 11.656], [-5.8, -8.254, 11.681], [-4.045, -0.157, 13.396], [-3.856, -5.505, 13.427], [-7.666, -0.17, 13.432], [-5.639, -3.885, 13.452], [-7.604, -5.324, 13.507], [-9.711, -9.458, 13.528], [-5.855, -9.75, 13.577], [-1.954, -3.965, 13.594], [-4.784, -2.327, 15.225], [-2.167, -2.356, 15.366], [-7.326, -2.244, 15.429], [-6.0, -0.16, 15.453], [-3.427, -8.836, 15.462], [-9.896, -6.675, 15.516], [-8.6, -8.833, 15.512], [-4.714, -6.664, 15.547], [-3.448, -4.494, 15.6], [-6.016, -8.794, 15.587], [-7.327, -6.678, 15.598], [-0.925, -0.137, 15.616], [-6.062, -4.514, 15.602], [-8.591, -4.507, 15.629], [-3.44, -0.221, 15.676], [-3.472, -2.977, 17.528], [-6.03, -2.994, 17.538], [-8.594, -2.991, 17.567], [-7.299, -0.833, 17.566], [-4.774, -0.85, 17.578], [-9.884, -9.572, 17.576], [-3.458, -7.393, 17.582], [-8.608, -7.388, 17.593], [-7.322, -9.542, 17.603], [-4.727, -9.54, 17.605], [-6.022, -7.367, 17.608], [-4.745, -5.182, 17.618], [-2.156, -0.854, 17.635], [-2.178, -5.206, 17.641], [-7.314, -5.181, 17.64], [-6.033, -1.542, 19.633], [-0.879, -1.536, 19.658], [-7.314, -3.705, 19.649], [-3.467, -1.538, 19.644], [-2.179, -3.702, 19.63], [-8.597, -5.905, 19.666], [-4.744, -3.705, 19.628], [-3.464, -5.908, 19.656], [-9.885, -8.089, 19.645], [-6.028, -5.899, 19.666], [-4.741, -8.078, 19.66], [-11.166, -10.268, 19.653], [-7.317, -8.076, 19.66], [-6.028, -10.257, 19.66], [-8.599, -10.266, 19.65], [-7.313, -2.242, 21.714], [-2.175, -2.24, 21.706], [-8.601, -4.419, 21.699], [-4.748, -2.248, 21.699], [-3.458, -4.423, 21.686], [-9.882, -6.614, 21.71], [-6.029, -4.422, 21.694], [-4.744, -6.611, 21.714], [-3.462, -8.792, 21.702], [-7.314, -6.609, 21.72], [-6.028, -8.787, 21.708], [-0.891, -0.072, 21.732], [-8.598, -8.793, 21.701], [-3.458, -0.076, 21.72], [-6.03, -0.079, 21.712], [-8.597, -2.943, 23.769], [-3.459, -2.947, 23.751], [-2.175, -5.134, 23.746], [-6.035, -2.954, 23.756], [-4.744, -5.132, 23.735], [-3.456, -7.321, 23.764], [-7.314, -5.13, 23.749], [-6.028, -7.314, 23.773], [-4.747, -9.494, 23.766], [-8.597, -7.327, 23.772], [-7.304, -9.498, 23.752], [-2.176, -0.783, 23.815], [-9.888, -9.503, 23.74], [-4.748, -0.794, 23.777], [-7.312, -0.785, 23.804]]}, "structure_relaxed_in_r2scan": {"lattice_angstrom": [[-7.707, 0.0, 0.0], [-3.854, -10.9, 0.0], [-2.518, -5.279, 43.438]], "species": ["Cu", "Cu", "Cu", "Cu", "Cu", "Cu", "Cu", "Cu", "Cu", "Cu", "Cu", "Cu", "Cu", "Cu", "Cu", "Cu", "Cu", "Cu", "Cu", "Cu", "Cu", "Cu", "Cu", "Cu", "Cu", "Cu", "Cu", "Cu", "Cu", "Cu", "P", "P", "P", "Ga", "P", "Ga", "Ga", "Ga", "Ga", "P", "Ga", "Ga", "P", "Ga", "P", "P", "P", "P", "P", "P", "Ga", "Ga", "Ga", "Ga", "Ga", "Ga", "Ga", "Ga", "P", "P", "P", "P", "Ga", "P", "Ga", "P", "Ga", "P", "Ga", "P", "Ga", "P", "Ga", "P", "Ga", "P", "Ga", "P", "Ga", "P", "Ga", "P", "Ga", "P", "Ga", "P", "Ga", "P", "Ga", "P", "Ga", "P", "Ga", "P", "Ga", "P", "Ga", "P", "Ga", "P", "Ga", "P", "Ga", "P", "Ga", "P", "Ga", "P", "Ga", "P", "Ga", "P", "Ga", "P", "Ga", "P", "Ga", "P", "P", "P", "P", "P", "Ga", "Ga", "Ga", "Ga", "Ga", "Ga", "Ga", "Ga", "P", "P", "P", "P", "P", "Ga", "P", "P", "Ga", "Ga", "P", "Ga", "Ga", "Ga", "Ga", "P", "Ga", "P", "P", "P", "Cu", "Cu", "Cu", "Cu", "Cu", "Cu", "Cu", "Cu", "Cu", "Cu", "Cu", "Cu", "Cu", "Cu", "Cu", "Cu", "Cu", "Cu", "Cu", "Cu", "Cu", "Cu", "Cu", "Cu", "Cu", "Cu", "Cu", "Cu", "Cu", "Cu", "Cu", "Cu", "Cu", "Cu", "Cu", "Cu", "Cu", "Cu", "Cu", "Cu", "Cu", "Cu", "Cu", "Cu", "Cu", "Cu", "Cu", "Cu", "Cu", "Cu", "Cu", "Cu", "Cu", "Cu", "Cu", "Cu", "Cu", "Cu", "Cu", "Cu", "Cu", "Cu", "Cu", "Cu", "Cu", "Cu", "Cu", "Cu", "Cu", "Cu", "Cu", "Cu", "Cu", "Cu", "Cu"], "cartesian_positions_angstrom": [[-6.055, -4.868, -17.656], [-3.492, -9.203, -17.629], [-6.047, -9.222, -17.645], [-0.94, -0.512, -17.631], [-6.043, -0.518, -17.627], [-8.645, -4.855, -17.62], [-3.478, -0.501, -17.627], [-7.355, -2.712, -17.593], [-8.642, -9.215, -17.615], [-2.2, -2.682, -17.59], [-3.47, -4.845, -17.581], [-4.759, -2.699, -17.584], [-7.347, -7.116, -17.548], [-4.805, -7.067, -17.547], [-9.891, -7.05, -17.527], [-7.323, -5.615, -15.695], [-4.76, -9.907, -15.635], [-9.933, -9.903, -15.619], [-4.814, -5.542, -15.614], [-7.352, -1.187, -15.606], [-6.043, -3.302, -15.558], [-7.331, -9.888, -15.65], [-4.732, -1.171, -15.56], [-8.63, -3.329, -15.507], [-2.224, -1.172, -15.523], [-2.165, -5.565, -15.477], [-3.455, -3.337, -15.458], [-3.501, -7.653, -15.449], [-6.051, -7.771, -15.36], [-8.658, -7.74, -15.233], [-5.806, -9.372, -13.588], [-5.845, -4.286, -13.559], [-1.988, -4.018, -13.533], [-7.596, 0.159, -13.526], [-9.474, -9.324, -13.458], [-3.8, -5.615, -13.45], [-3.822, -0.032, -13.461], [-7.875, -5.619, -13.409], [-5.784, -2.778, -11.679], [-7.67, -1.329, -11.667], [-1.902, -2.68, -11.585], [-5.788, -8.155, -11.556], [-3.862, -1.392, -11.571], [-9.629, -8.167, -11.435], [-3.843, -6.838, -11.481], [-7.727, -6.826, -11.438], [-5.775, -4.05, -9.66], [-5.778, -9.564, -9.658], [-1.911, -4.05, -9.646], [-9.638, -9.58, -9.585], [-7.704, -0.033, -9.668], [-3.854, -0.022, -9.636], [-3.847, -5.403, -9.619], [-7.694, -5.405, -9.586], [-5.773, -8.182, -7.728], [-5.776, -2.714, -7.717], [-1.923, -2.722, -7.7], [-9.633, -8.17, -7.692], [-7.708, -1.365, -7.715], [-3.851, -6.803, -7.711], [-3.846, -1.364, -7.697], [-7.7, -6.812, -7.695], [-7.702, -5.449, -5.773], [-9.634, -9.537, -5.773], [-3.855, -5.45, -5.778], [-5.776, -9.533, -5.787], [-3.849, 0.006, -5.778], [-5.779, -4.083, -5.787], [0.001, 0.0, -5.786], [-1.925, -4.092, -5.779], [-5.781, -2.725, -3.854], [-7.708, -6.812, -3.854], [-1.927, -2.725, -3.854], [-3.854, -6.812, -3.854], [-5.781, -8.175, -3.854], [-3.854, -1.362, -3.854], [-9.634, -8.175, -3.854], [-7.708, -1.362, -3.854], [-3.854, 0.0, -1.927], [-5.781, -4.088, -1.927], [0.0, 0.0, -1.927], [-1.927, -4.088, -1.927], [-3.854, -5.45, -1.927], [-5.781, -9.538, -1.927], [-7.708, -5.45, -1.927], [-9.634, -9.538, -1.927], [-5.781, -8.175, 0.0], [-3.854, -1.362, 0.0], [-9.634, -8.175, 0.0], [-7.708, -1.362, 0.0], [-1.927, -2.725, 0.0], [-3.854, -6.812, 0.0], [-5.781, -2.725, 0.0], [-7.708, -6.812, 0.0], [-3.854, -5.45, 1.927], [-5.781, -9.538, 1.927], [-7.708, -5.45, 1.927], [-9.634, -9.538, 1.927], [-7.708, 0.0, 1.927], [-1.927, -4.088, 1.927], [-3.854, 0.0, 1.927], [-5.781, -4.088, 1.927], [-1.927, -2.725, 3.854], [-3.854, -6.812, 3.854], [-5.781, -2.725, 3.854], [-7.708, -6.812, 3.854], [-9.634, -8.175, 3.854], [-7.708, -1.362, 3.854], [-5.781, -8.175, 3.854], [-3.854, -1.362, 3.854], [-7.712, -0.001, 5.778], [-1.926, -4.084, 5.786], [-3.852, -0.001, 5.775], [-5.784, -4.09, 5.77], [-7.711, -5.451, 5.786], [-9.636, -9.543, 5.779], [-3.853, -5.446, 5.778], [-5.783, -9.536, 5.783], [-3.854, -1.366, 7.695], [-3.853, -6.817, 7.694], [-7.712, -1.357, 7.706], [-7.716, -6.817, 7.712], [-5.786, -2.724, 7.689], [-9.638, -8.177, 7.702], [-5.784, -8.166, 7.711], [-1.927, -2.733, 7.727], [-3.85, 0.036, 9.59], [-7.714, 0.04, 9.615], [-3.862, -5.472, 9.629], [-7.715, -5.482, 9.663], [-5.792, -4.13, 9.581], [-9.63, -9.508, 9.646], [-5.786, -9.508, 9.647], [-1.934, -4.114, 9.657], [-3.881, -1.373, 11.455], [-5.787, -2.711, 11.427], [-7.709, -1.39, 11.478], [-3.874, -6.846, 11.556], [-1.946, -2.712, 11.563], [-9.624, -8.139, 11.587], [-7.681, -6.794, 11.648], [-5.79, -8.236, 11.662], [-4.016, -0.152, 13.427], [-3.866, -5.493, 13.447], [-7.664, -0.172, 13.454], [-5.656, -3.875, 13.444], [-7.609, -5.319, 13.504], [-9.705, -9.468, 13.538], [-5.834, -9.721, 13.538], [-1.963, -3.952, 13.588], [-4.794, -2.356, 15.243], [-2.176, -2.38, 15.361], [-7.338, -2.272, 15.434], [-6.014, -0.188, 15.48], [-3.44, -8.861, 15.464], [-9.905, -6.701, 15.509], [-8.602, -8.852, 15.513], [-4.718, -6.688, 15.55], [-3.454, -4.525, 15.63], [-6.018, -8.814, 15.566], [-7.337, -6.702, 15.585], [-0.949, -0.179, 15.629], [-6.053, -4.539, 15.596], [-8.594, -4.537, 15.624], [-3.471, -0.28, 15.709], [-3.477, -2.998, 17.539], [-6.041, -3.017, 17.544], [-8.606, -3.011, 17.56], [-7.307, -0.852, 17.574], [-4.799, -0.875, 17.605], [-9.895, -9.586, 17.569], [-3.46, -7.408, 17.588], [-8.622, -7.404, 17.591], [-7.32, -9.557, 17.596], [-4.732, -9.55, 17.598], [-6.026, -7.385, 17.611], [-4.754, -5.198, 17.633], [-2.168, -0.87, 17.652], [-2.182, -5.222, 17.646], [-7.312, -5.195, 17.632], [-6.039, -1.554, 19.649], [-0.878, -1.545, 19.661], [-7.316, -3.715, 19.655], [-3.47, -1.545, 19.652], [-2.175, -3.712, 19.641], [-8.592, -5.911, 19.658], [-4.747, -3.712, 19.646], [-3.465, -5.916, 19.661], [-9.882, -8.096, 19.648], [-6.031, -5.906, 19.669], [-4.744, -8.084, 19.669], [-11.172, -10.274, 19.658], [-7.315, -8.079, 19.66], [-6.029, -10.261, 19.673], [-8.6, -10.267, 19.646], [-7.308, -2.234, 21.724], [-2.17, -2.229, 21.71], [-8.596, -4.412, 21.714], [-4.744, -2.235, 21.708], [-3.454, -4.414, 21.696], [-9.873, -6.605, 21.708], [-6.027, -4.411, 21.706], [-4.742, -6.598, 21.72], [-3.454, -8.785, 21.707], [-7.311, -6.599, 21.731], [-6.029, -8.775, 21.72], [-0.888, -0.066, 21.742], [-8.592, -8.786, 21.708], [-3.46, -0.069, 21.724], [-6.027, -0.073, 21.71], [-8.588, -2.914, 23.771], [-3.448, -2.916, 23.752], [-2.166, -5.113, 23.766], [-6.022, -2.93, 23.766], [-4.731, -5.106, 23.746], [-3.442, -7.292, 23.766], [-7.305, -5.109, 23.765], [-6.017, -7.286, 23.79], [-4.738, -9.462, 23.767], [-8.588, -7.302, 23.786], [-7.298, -9.472, 23.765], [-2.169, -0.747, 23.834], [-9.875, -9.477, 23.75], [-4.743, -0.762, 23.792], [-7.301, -0.752, 23.81]]}}, {"contact_face": "(100)", "contact_strains_percent": [2.2, -3.6], "area_angstrom2": 63.0, "formula": "Cu77Ga36P39", "electron_barrier_eV": 1.23, "hole_barrier_eV": 1.01, "interface_energy_J_per_m2": 1.21, "rough_electron_barriers_at_the_semiconductors_upper_and_lower_faces_from_the_field_in_its_middle_eV": [1.36, 1.1], "k_mesh": [6, 2, 1], "largest_force_eV_per_angstrom": 0.031, "relaxation_settled": true, "thickest_mixed_layer_angstrom": 0.5, "contact_atoms": 77, "contact_atoms_over_3.6_angstrom_from_the_semiconductors": 48, "structure_from_the_learned_potential": {"lattice_angstrom": [[0.0, 5.45, 0.0], [-11.561, 0.0, 0.0], [5.745, -2.658, 37.97]], "species": ["Cu", "Cu", "Cu", "Cu", "Cu", "Cu", "Cu", "Cu", "Cu", "Cu", "Cu", "Cu", "Cu", "Cu", "Cu", "Cu", "Cu", "Cu", "Cu", "Cu", "Cu", "Ga", "P", "P", "P", "Ga", "Ga", "P", "P", "P", "Ga", "Ga", "Ga", "Ga", "Ga", "Ga", "P", "P", "P", "Ga", "P", "Ga", "P", "Ga", "P", "Ga", "P", "Ga", "P", "Ga", "P", "Ga", "P", "Ga", "P", "Ga", "P", "Ga", "P", "Ga", "P", "Ga", "P", "Ga", "P", "Ga", "P", "Ga", "P", "Ga", "P", "Ga", "P", "Ga", "P", "Ga", "P", "Ga", "P", "Ga", "P", "P", "P", "P", "Ga", "Ga", "Ga", "Ga", "Ga", "Ga", "P", "P", "P", "P", "Cu", "Cu", "Cu", "Cu", "Cu", "Cu", "P", "P", "Cu", "Cu", "Cu", "Cu", "Cu", "Cu", "Cu", "Cu", "Cu", "Cu", "Cu", "Cu", "Cu", "Cu", "Cu", "Cu", "Cu", "Cu", "Cu", "Cu", "Cu", "Cu", "Cu", "Cu", "Cu", "Cu", "Cu", "Cu", "Cu", "Cu", "Cu", "Cu", "Cu", "Cu", "Cu", "Cu", "Cu", "Cu", "Cu", "Cu", "Cu", "Cu", "Cu", "Cu", "Cu", "Cu", "Cu", "Cu", "Cu", "Cu"], "cartesian_positions_angstrom": [[-2.217, 0.363, -15.507], [-3.39, 2.547, -15.473], [-4.541, 4.776, -15.462], [-11.464, 1.48, -15.465], [-9.142, 2.612, -15.454], [-1.058, 3.665, -15.463], [-6.82, 3.706, -15.439], [-7.994, 0.425, -15.428], [-10.3, 4.783, -15.439], [-5.695, 1.464, -15.358], [-1.718, 1.935, -13.751], [-5.007, 3.165, -13.675], [-2.733, 4.23, -13.705], [-8.663, 4.247, -13.657], [-9.648, 1.059, -13.628], [-10.983, 3.081, -13.642], [-7.348, 2.101, -13.595], [-0.352, 5.358, -13.58], [-4.053, 0.851, -13.51], [-6.42, 5.29, -13.447], [-2.114, 0.36, -11.877], [-9.545, 2.676, -11.689], [-3.91, 4.131, -11.656], [-7.624, 4.177, -11.604], [-0.038, 4.189, -11.608], [-5.888, 2.541, -11.552], [-1.93, 2.798, -11.471], [-9.602, 1.425, -9.675], [-1.923, 1.316, -9.604], [-5.782, 1.356, -9.57], [-7.716, 5.463, -9.632], [-11.481, 5.476, -9.628], [-3.9, 5.432, -9.63], [-9.618, 2.731, -7.702], [-1.916, 2.742, -7.68], [-5.787, 2.742, -7.669], [-11.54, 4.09, -7.716], [-7.709, 4.102, -7.704], [-3.853, 4.075, -7.708], [0.01, -0.004, -5.777], [-1.919, 1.356, -5.779], [-7.708, 0.003, -5.77], [-9.632, 1.361, -5.785], [-3.849, 0.002, -5.777], [-5.779, 1.356, -5.772], [-9.634, 2.725, -3.854], [0.0, 4.088, -3.854], [-5.781, 2.725, -3.854], [-7.708, 4.088, -3.854], [-1.927, 2.725, -3.854], [-3.854, 4.088, -3.854], [-7.708, 0.0, -1.927], [-9.634, 1.362, -1.927], [-3.854, 0.0, -1.927], [-5.781, 1.362, -1.927], [0.0, 0.0, -1.927], [-1.927, 1.362, -1.927], [-5.781, 2.725, 0.0], [-7.708, 4.088, 0.0], [-1.927, 2.725, 0.0], [-3.854, 4.088, 0.0], [-9.634, 2.725, 0.0], [0.0, 4.088, 0.0], [-3.854, 0.0, 1.927], [-5.781, 1.362, 1.927], [0.0, 0.0, 1.927], [-1.927, 1.362, 1.927], [-7.708, 0.0, 1.927], [-9.634, 1.362, 1.927], [-1.927, 2.725, 3.854], [-3.854, 4.088, 3.854], [-9.634, 2.725, 3.854], [0.0, 4.088, 3.854], [-5.781, 2.725, 3.854], [-7.708, 4.088, 3.854], [-0.006, -0.003, 5.783], [-1.933, 1.352, 5.769], [-7.712, 0.021, 5.765], [-9.65, 1.365, 5.778], [-3.857, -0.007, 5.786], [-5.774, 1.367, 5.79], [-7.718, 4.044, 7.65], [-3.836, 4.078, 7.719], [-0.03, 4.103, 7.719], [-1.91, 2.718, 7.684], [-9.668, 2.726, 7.713], [-5.78, 2.728, 7.733], [-7.721, 5.359, 9.549], [-3.764, 5.583, 9.528], [-0.129, 5.5, 9.638], [-9.703, 1.296, 9.614], [-5.774, 1.36, 9.66], [-1.935, 1.588, 9.715], [-7.794, 3.727, 11.532], [-9.888, 2.542, 11.47], [-2.124, 3.09, 11.451], [-4.555, 1.997, 11.592], [-7.041, 1.437, 11.621], [-9.311, 5.475, 11.623], [-5.636, 4.305, 11.737], [-11.507, 4.253, 11.747], [-3.501, 5.098, 11.9], [-1.663, 4.766, 13.321], [-2.796, 1.483, 13.365], [-7.449, 4.949, 13.454], [-10.976, 0.467, 13.394], [-0.46, 2.628, 13.377], [-3.999, 3.593, 13.507], [-5.148, 0.514, 13.514], [-9.717, 3.818, 13.509], [-6.333, 2.694, 13.561], [-8.664, 1.599, 13.526], [-2.233, 3.149, 15.229], [-1.102, 1.0, 15.196], [-11.521, 4.286, 15.274], [-4.557, 2.089, 15.324], [-3.376, 5.344, 15.278], [-8.046, 3.235, 15.326], [-6.882, 1.03, 15.309], [-5.715, 4.304, 15.327], [-10.377, 2.106, 15.248], [-9.202, 5.401, 15.319], [-2.816, 1.55, 17.084], [-1.667, 4.823, 17.063], [-0.531, 2.636, 17.073], [-5.129, 0.47, 17.112], [-3.966, 3.736, 17.095], [-8.624, 1.572, 17.104], [-7.458, 4.844, 17.116], [-6.3, 2.654, 17.117], [-10.94, 0.476, 17.078], [-9.795, 3.735, 17.09], [-3.392, 5.378, 18.904], [-2.243, 3.199, 18.896], [-1.099, 1.012, 18.899], [-5.71, 4.286, 18.907], [-4.549, 2.107, 18.906], [-9.207, 5.368, 18.894], [-8.044, 3.192, 18.903], [-6.876, 1.015, 18.911], [-11.512, 4.284, 18.891], [-10.364, 2.096, 18.901], [-3.974, 3.748, 20.709], [-2.813, 1.575, 20.714], [-1.668, 4.836, 20.732], [-6.288, 2.644, 20.701], [-5.13, 0.473, 20.713], [-9.782, 3.733, 20.7], [-8.632, 1.536, 20.691], [-7.455, 4.821, 20.697], [-0.518, 2.665, 20.714], [-10.946, 0.452, 20.723]]}, "structure_relaxed_in_r2scan": {"lattice_angstrom": [[0.0, 5.45, 0.0], [-11.561, 0.0, 0.0], [5.757, -2.66, 37.969]], "species": ["Cu", "Cu", "Cu", "Cu", "Cu", "Cu", "Cu", "Cu", "Cu", "Cu", "Cu", "Cu", "Cu", "Cu", "Cu", "Cu", "Cu", "Cu", "Cu", "Cu", "Cu", "Ga", "P", "P", "P", "Ga", "Ga", "P", "P", "P", "Ga", "Ga", "Ga", "Ga", "Ga", "Ga", "P", "P", "P", "Ga", "P", "Ga", "P", "Ga", "P", "Ga", "P", "Ga", "P", "Ga", "P", "Ga", "P", "Ga", "P", "Ga", "P", "Ga", "P", "Ga", "P", "Ga", "P", "Ga", "P", "Ga", "P", "Ga", "P", "Ga", "P", "Ga", "P", "Ga", "P", "Ga", "P", "Ga", "P", "Ga", "P", "P", "P", "P", "Ga", "Ga", "Ga", "Ga", "Ga", "Ga", "P", "P", "P", "P", "Cu", "Cu", "Cu", "Cu", "Cu", "Cu", "P", "P", "Cu", "Cu", "Cu", "Cu", "Cu", "Cu", "Cu", "Cu", "Cu", "Cu", "Cu", "Cu", "Cu", "Cu", "Cu", "Cu", "Cu", "Cu", "Cu", "Cu", "Cu", "Cu", "Cu", "Cu", "Cu", "Cu", "Cu", "Cu", "Cu", "Cu", "Cu", "Cu", "Cu", "Cu", "Cu", "Cu", "Cu", "Cu", "Cu", "Cu", "Cu", "Cu", "Cu", "Cu", "Cu", "Cu", "Cu", "Cu", "Cu", "Cu"], "cartesian_positions_angstrom": [[-2.232, 0.374, -15.514], [-3.402, 2.555, -15.492], [-4.557, 4.772, -15.469], [-11.486, 1.482, -15.472], [-9.154, 2.619, -15.456], [-1.064, 3.679, -15.468], [-6.835, 3.715, -15.443], [-8.012, 0.429, -15.448], [-10.317, 4.791, -15.444], [-5.713, 1.468, -15.382], [-1.738, 1.955, -13.769], [-5.026, 3.157, -13.695], [-2.756, 4.236, -13.718], [-8.667, 4.259, -13.662], [-9.664, 1.056, -13.644], [-10.996, 3.082, -13.652], [-7.373, 2.098, -13.603], [-0.365, 5.372, -13.568], [-4.076, 0.863, -13.532], [-6.424, 5.299, -13.458], [-2.176, 0.395, -11.916], [-9.526, 2.666, -11.71], [-3.904, 4.131, -11.648], [-7.595, 4.177, -11.617], [-0.027, 4.178, -11.603], [-5.874, 2.508, -11.569], [-1.926, 2.797, -11.49], [-9.594, 1.416, -9.686], [-1.918, 1.318, -9.603], [-5.778, 1.347, -9.569], [-7.711, 5.452, -9.636], [-11.486, 5.472, -9.634], [-3.888, 5.426, -9.626], [-9.619, 2.728, -7.719], [-1.917, 2.736, -7.69], [-5.784, 2.74, -7.678], [-11.542, 4.088, -7.719], [-7.707, 4.098, -7.706], [-3.849, 4.074, -7.701], [0.01, -0.006, -5.782], [-1.917, 1.358, -5.777], [-7.709, 0.002, -5.776], [-9.632, 1.364, -5.789], [-3.848, 0.003, -5.779], [-5.78, 1.359, -5.771], [-9.634, 2.725, -3.854], [0.0, 4.088, -3.854], [-5.781, 2.725, -3.854], [-7.708, 4.088, -3.854], [-1.927, 2.725, -3.854], [-3.854, 4.088, -3.854], [-7.708, 0.0, -1.927], [-9.634, 1.362, -1.927], [-3.854, 0.0, -1.927], [-5.781, 1.362, -1.927], [0.0, 0.0, -1.927], [-1.927, 1.362, -1.927], [-5.781, 2.725, 0.0], [-7.708, 4.088, 0.0], [-1.927, 2.725, 0.0], [-3.854, 4.088, 0.0], [-9.634, 2.725, 0.0], [0.0, 4.088, 0.0], [-3.854, 0.0, 1.927], [-5.781, 1.362, 1.927], [0.0, 0.0, 1.927], [-1.927, 1.362, 1.927], [-7.708, 0.0, 1.927], [-9.634, 1.362, 1.927], [-1.927, 2.725, 3.854], [-3.854, 4.088, 3.854], [-9.634, 2.725, 3.854], [0.0, 4.088, 3.854], [-5.781, 2.725, 3.854], [-7.708, 4.088, 3.854], [-0.002, -0.001, 5.785], [-1.932, 1.351, 5.769], [-7.711, 0.017, 5.772], [-9.646, 1.366, 5.778], [-3.862, -0.006, 5.79], [-5.776, 1.37, 5.795], [-7.722, 4.045, 7.658], [-3.841, 4.073, 7.719], [-0.032, 4.105, 7.72], [-1.912, 2.72, 7.68], [-9.672, 2.725, 7.714], [-5.788, 2.722, 7.745], [-7.722, 5.352, 9.573], [-3.758, 5.566, 9.535], [-0.139, 5.499, 9.645], [-9.712, 1.295, 9.609], [-5.767, 1.352, 9.669], [-1.945, 1.597, 9.715], [-7.785, 3.726, 11.542], [-9.897, 2.55, 11.46], [-2.148, 3.096, 11.446], [-4.53, 2.023, 11.59], [-7.012, 1.416, 11.644], [-9.278, 5.488, 11.634], [-5.639, 4.293, 11.759], [-11.507, 4.256, 11.746], [-3.519, 5.111, 11.91], [-1.658, 4.777, 13.316], [-2.783, 1.491, 13.362], [-7.436, 4.955, 13.463], [-10.968, 0.478, 13.388], [-0.455, 2.627, 13.361], [-3.992, 3.596, 13.515], [-5.144, 0.531, 13.504], [-9.708, 3.816, 13.505], [-6.338, 2.689, 13.583], [-8.661, 1.597, 13.526], [-2.219, 3.157, 15.23], [-1.1, 1.003, 15.194], [-11.515, 4.291, 15.264], [-4.554, 2.089, 15.325], [-3.373, 5.343, 15.274], [-8.048, 3.242, 15.328], [-6.882, 1.033, 15.319], [-5.709, 4.314, 15.323], [-10.372, 2.113, 15.245], [-9.205, 5.401, 15.318], [-2.813, 1.555, 17.08], [-1.662, 4.825, 17.059], [-0.526, 2.638, 17.075], [-5.118, 0.476, 17.111], [-3.965, 3.736, 17.088], [-8.622, 1.575, 17.102], [-7.46, 4.846, 17.116], [-6.302, 2.662, 17.114], [-10.939, 0.482, 17.076], [-9.8, 3.741, 17.088], [-3.393, 5.378, 18.899], [-2.241, 3.205, 18.89], [-1.102, 1.014, 18.893], [-5.708, 4.293, 18.894], [-4.55, 2.113, 18.904], [-9.209, 5.37, 18.888], [-8.044, 3.2, 18.899], [-6.871, 1.018, 18.904], [-11.514, 4.29, 18.889], [-10.359, 2.101, 18.896], [-3.978, 3.754, 20.7], [-2.822, 1.574, 20.703], [-1.668, 4.844, 20.73], [-6.29, 2.65, 20.686], [-5.132, 0.477, 20.71], [-9.784, 3.734, 20.699], [-8.625, 1.544, 20.682], [-7.452, 4.831, 20.687], [-0.524, 2.664, 20.699], [-10.942, 0.461, 20.705]]}}, {"contact_face": "(111)", "contact_strains_percent": [5.0, -1.5], "area_angstrom2": 63.0, "formula": "Cu77Ga45P45", "electron_barrier_eV": 1.27, "hole_barrier_eV": 0.96, "interface_energy_J_per_m2": 1.07, "k_mesh": [4, 4, 1], "largest_force_eV_per_angstrom": 0.033, "relaxation_settled": true, "thickest_mixed_layer_angstrom": 0.0, "contact_atoms": 77, "contact_atoms_over_3.6_angstrom_from_the_semiconductors": 55, "structure_from_the_learned_potential": {"lattice_angstrom": [[3.854, 5.45, 0.0], [-7.707, 5.45, 0.0], [2.729, 0.894, 43.33]], "species": ["Cu", "Cu", "Cu", "Cu", "Cu", "Cu", "Cu", "Cu", "Cu", "Cu", "Cu", "Cu", "Cu", "Cu", "Cu", "Cu", "Cu", "Cu", "Cu", "Cu", "Cu", "Cu", "P", "P", "Ga", "P", "Ga", "Ga", "Ga", "Ga", "Ga", "P", "P", "P", "P", "P", "P", "Ga", "Ga", "Ga", "Ga", "Ga", "Ga", "P", "P", "P", "Ga", "P", "Ga", "P", "Ga", "P", "Ga", "P", "Ga", "P", "Ga", "P", "Ga", "P", "Ga", "P", "Ga", "P", "Ga", "P", "Ga", "P", "Ga", "P", "Ga", "P", "Ga", "P", "Ga", "P", "Ga", "P", "Ga", "P", "Ga", "P", "Ga", "P", "Ga", "P", "Ga", "P", "P", "P", "P", "Ga", "Ga", "Ga", "Ga", "Ga", "Ga", "P", "P", "P", "P", "P", "P", "Ga", "Ga", "Ga", "Ga", "Ga", "P", "Ga", "P", "P", "Cu", "Cu", "Cu", "Cu", "Cu", "Cu", "Cu", "Cu", "Cu", "Cu", "Cu", "Cu", "Cu", "Cu", "Cu", "Cu", "Cu", "Cu", "Cu", "Cu", "Cu", "Cu", "Cu", "Cu", "Cu", "Cu", "Cu", "Cu", "Cu", "Cu", "Cu", "Cu", "Cu", "Cu", "Cu", "Cu", "Cu", "Cu", "Cu", "Cu", "Cu", "Cu", "Cu", "Cu", "Cu", "Cu", "Cu", "Cu", "Cu", "Cu", "Cu", "Cu", "Cu", "Cu", "Cu"], "cartesian_positions_angstrom": [[-1.594, 5.56, -17.626], [2.568, 4.031, -17.616], [-2.331, 3.117, -17.607], [-4.059, 5.082, -17.599], [-0.552, 1.097, -17.592], [0.85, 6.064, -17.592], [-2.613, 9.962, -17.593], [-3.39, 7.57, -17.567], [-0.916, 8.037, -17.565], [0.133, 3.528, -17.558], [-5.821, 7.009, -17.552], [-4.018, 10.454, -15.702], [-1.927, 1.795, -15.622], [-2.969, 6.116, -15.634], [-0.511, 6.658, -15.56], [1.23, 4.636, -15.561], [-1.168, 4.177, -15.535], [-3.676, 3.718, -15.533], [-5.451, 5.537, -15.502], [-4.796, 8.105, -15.448], [0.529, 2.139, -15.454], [-2.284, 8.546, -15.368], [-1.927, 6.91, -13.606], [-5.755, 6.976, -13.543], [-3.877, 5.401, -13.491], [1.933, 6.761, -13.456], [-0.004, 5.362, -13.461], [-3.785, 10.93, -13.384], [-1.909, 8.177, -11.588], [-1.933, 2.703, -11.558], [-5.757, 8.224, -11.542], [-3.843, 4.088, -11.568], [-0.019, 4.068, -11.53], [-3.809, 9.547, -11.516], [-1.917, 6.811, -9.657], [-5.764, 6.829, -9.635], [1.928, 6.806, -9.622], [-3.846, 5.459, -9.633], [0.002, 5.45, -9.614], [-3.836, 10.921, -9.601], [-1.92, 8.176, -7.716], [-1.926, 2.724, -7.697], [-5.769, 8.185, -7.697], [-3.849, 4.089, -7.71], [0.002, 4.081, -7.699], [-3.842, 9.542, -7.694], [-3.848, 5.451, -5.779], [-1.922, 6.814, -5.786], [-7.702, 5.455, -5.77], [-5.775, 6.812, -5.779], [0.002, 5.45, -5.775], [-1.927, 1.36, -5.776], [-1.927, 8.175, -3.854], [-3.854, 4.088, -3.854], [-5.781, 8.175, -3.854], [-3.854, 9.538, -3.854], [-1.927, 2.725, -3.854], [0.0, 4.088, -3.854], [-3.854, 5.45, -1.927], [-1.927, 6.812, -1.927], [-7.708, 5.45, -1.927], [-5.781, 6.812, -1.927], [0.0, 5.45, -1.927], [-1.927, 1.362, -1.927], [-1.927, 8.175, 0.0], [-3.854, 4.088, 0.0], [-5.781, 8.175, 0.0], [-3.854, 9.538, 0.0], [-1.927, 2.725, 0.0], [0.0, 4.088, 0.0], [-3.854, 5.45, 1.927], [-1.927, 6.812, 1.927], [-7.708, 5.45, 1.927], [-5.781, 6.812, 1.927], [0.0, 5.45, 1.927], [-1.927, 1.362, 1.927], [-1.927, 8.175, 3.854], [-3.854, 4.088, 3.854], [-5.781, 8.175, 3.854], [-3.854, 9.538, 3.854], [-1.927, 2.725, 3.854], [0.0, 4.088, 3.854], [-3.855, 5.448, 5.782], [-1.928, 6.81, 5.784], [-7.709, 5.45, 5.774], [-5.782, 6.808, 5.778], [-0.005, 5.446, 5.777], [-1.933, 1.356, 5.773], [-3.855, 9.532, 7.696], [-0.01, 4.073, 7.699], [-3.859, 4.084, 7.712], [-5.782, 8.175, 7.702], [-1.938, 2.716, 7.696], [-1.93, 8.171, 7.716], [-3.857, 10.906, 9.605], [-0.015, 5.437, 9.616], [-3.859, 5.454, 9.635], [1.908, 6.794, 9.618], [-5.784, 6.813, 9.637], [-1.929, 6.806, 9.656], [-3.836, 9.525, 11.517], [-0.04, 4.04, 11.524], [-3.862, 4.086, 11.569], [-5.779, 8.194, 11.552], [-1.961, 2.69, 11.553], [-1.925, 8.173, 11.587], [-3.839, 10.9, 13.389], [-0.032, 5.33, 13.452], [1.89, 6.745, 13.446], [-3.872, 5.401, 13.496], [-5.788, 6.934, 13.555], [-1.924, 6.905, 13.598], [-2.198, 8.527, 15.375], [-4.696, 8.092, 15.428], [0.616, 2.16, 15.486], [1.321, 4.664, 15.523], [-0.436, 6.667, 15.543], [-3.584, 3.695, 15.523], [-5.375, 5.542, 15.526], [-1.068, 4.162, 15.541], [-1.847, 1.782, 15.608], [-2.884, 6.083, 15.633], [-3.943, 10.446, 15.717], [-4.985, 4.181, 17.541], [1.72, 3.224, 17.551], [-0.049, 5.214, 17.58], [-3.531, 9.045, 17.587], [-4.28, 6.66, 17.583], [-0.723, 2.705, 17.585], [-1.808, 7.164, 17.601], [-6.721, 6.194, 17.595], [0.634, 7.68, 17.596], [-2.491, 4.662, 17.605], [2.381, 5.704, 17.615], [2.794, 4.252, 19.613], [-5.634, 7.242, 19.618], [-6.331, 4.749, 19.605], [1.023, 6.247, 19.644], [0.338, 3.771, 19.607], [-0.374, 1.286, 19.646], [-0.73, 8.237, 19.62], [-1.421, 5.74, 19.63], [-2.115, 3.257, 19.633], [-3.177, 7.703, 19.647], [-3.882, 5.24, 19.613], [1.416, 4.818, 21.656], [0.705, 2.346, 21.665], [-3.841, 10.757, 21.663], [-0.352, 6.815, 21.663], [-1.036, 4.323, 21.655], [-1.749, 1.842, 21.683], [-2.099, 8.789, 21.663], [-2.796, 6.298, 21.668], [-3.494, 3.833, 21.66], [-4.551, 8.282, 21.669], [-5.249, 5.814, 21.649], [0.038, 5.4, 23.684], [-0.672, 2.909, 23.699], [2.503, 5.861, 23.712], [-1.724, 7.379, 23.704], [-2.398, 4.883, 23.698], [0.726, 7.879, 23.708], [-3.476, 9.327, 23.708], [-4.165, 6.855, 23.713], [-4.866, 4.4, 23.691], [1.78, 3.404, 23.698], [-6.617, 6.373, 23.699]]}, "structure_relaxed_in_r2scan": {"lattice_angstrom": [[3.854, 5.45, 0.0], [-7.707, 5.45, 0.0], [2.828, 0.925, 43.323]], "species": ["Cu", "Cu", "Cu", "Cu", "Cu", "Cu", "Cu", "Cu", "Cu", "Cu", "Cu", "Cu", "Cu", "Cu", "Cu", "Cu", "Cu", "Cu", "Cu", "Cu", "Cu", "Cu", "P", "P", "Ga", "P", "Ga", "Ga", "Ga", "Ga", "Ga", "P", "P", "P", "P", "P", "P", "Ga", "Ga", "Ga", "Ga", "Ga", "Ga", "P", "P", "P", "Ga", "P", "Ga", "P", "Ga", "P", "Ga", "P", "Ga", "P", "Ga", "P", "Ga", "P", "Ga", "P", "Ga", "P", "Ga", "P", "Ga", "P", "Ga", "P", "Ga", "P", "Ga", "P", "Ga", "P", "Ga", "P", "Ga", "P", "Ga", "P", "Ga", "P", "Ga", "P", "Ga", "P", "P", "P", "P", "Ga", "Ga", "Ga", "Ga", "Ga", "Ga", "P", "P", "P", "P", "P", "P", "Ga", "Ga", "Ga", "Ga", "Ga", "P", "Ga", "P", "P", "Cu", "Cu", "Cu", "Cu", "Cu", "Cu", "Cu", "Cu", "Cu", "Cu", "Cu", "Cu", "Cu", "Cu", "Cu", "Cu", "Cu", "Cu", "Cu", "Cu", "Cu", "Cu", "Cu", "Cu", "Cu", "Cu", "Cu", "Cu", "Cu", "Cu", "Cu", "Cu", "Cu", "Cu", "Cu", "Cu", "Cu", "Cu", "Cu", "Cu", "Cu", "Cu", "Cu", "Cu", "Cu", "Cu", "Cu", "Cu", "Cu", "Cu", "Cu", "Cu", "Cu", "Cu", "Cu"], "cartesian_positions_angstrom": [[-1.625, 5.548, -17.628], [2.546, 4.021, -17.614], [-2.358, 3.105, -17.591], [-4.092, 5.073, -17.593], [-0.58, 1.092, -17.584], [0.825, 6.062, -17.591], [-2.646, 9.961, -17.6], [-3.413, 7.556, -17.569], [-0.948, 8.033, -17.564], [0.11, 3.518, -17.558], [-5.853, 7.009, -17.538], [-4.033, 10.446, -15.702], [-1.933, 1.788, -15.607], [-2.98, 6.098, -15.638], [-0.522, 6.668, -15.579], [1.221, 4.638, -15.576], [-1.171, 4.168, -15.524], [-3.69, 3.706, -15.521], [-5.474, 5.522, -15.501], [-4.794, 8.097, -15.45], [0.52, 2.145, -15.441], [-2.299, 8.546, -15.373], [-1.92, 6.93, -13.629], [-5.73, 6.984, -13.551], [-3.867, 5.384, -13.51], [1.974, 6.753, -13.441], [0.018, 5.376, -13.492], [-3.732, 10.905, -13.406], [-1.892, 8.171, -11.592], [-1.907, 2.709, -11.562], [-5.745, 8.237, -11.552], [-3.826, 4.085, -11.565], [-0.006, 4.083, -11.54], [-3.789, 9.544, -11.513], [-1.906, 6.814, -9.657], [-5.755, 6.838, -9.644], [1.939, 6.812, -9.627], [-3.838, 5.46, -9.643], [0.012, 5.452, -9.624], [-3.826, 10.924, -9.613], [-1.917, 8.177, -7.722], [-1.92, 2.724, -7.705], [-5.764, 8.183, -7.707], [-3.843, 4.094, -7.715], [0.009, 4.086, -7.703], [-3.837, 9.549, -7.698], [-3.849, 5.449, -5.783], [-1.922, 6.817, -5.788], [-7.701, 5.454, -5.774], [-5.773, 6.818, -5.781], [0.003, 5.449, -5.78], [-1.924, 1.364, -5.778], [-1.927, 8.175, -3.854], [-3.854, 4.088, -3.854], [-5.781, 8.175, -3.854], [-3.854, 9.538, -3.854], [-1.927, 2.725, -3.854], [0.0, 4.088, -3.854], [-3.854, 5.45, -1.927], [-1.927, 6.812, -1.927], [-7.708, 5.45, -1.927], [-5.781, 6.812, -1.927], [0.0, 5.45, -1.927], [-1.927, 1.362, -1.927], [-1.927, 8.175, 0.0], [-3.854, 4.088, 0.0], [-5.781, 8.175, 0.0], [-3.854, 9.538, 0.0], [-1.927, 2.725, 0.0], [0.0, 4.088, 0.0], [-3.854, 5.45, 1.927], [-1.927, 6.812, 1.927], [-7.708, 5.45, 1.927], [-5.781, 6.812, 1.927], [0.0, 5.45, 1.927], [-1.927, 1.362, 1.927], [-1.927, 8.175, 3.854], [-3.854, 4.088, 3.854], [-5.781, 8.175, 3.854], [-3.854, 9.538, 3.854], [-1.927, 2.725, 3.854], [0.0, 4.088, 3.854], [-3.857, 5.445, 5.784], [-1.93, 6.812, 5.786], [-7.71, 5.448, 5.776], [-5.782, 6.811, 5.78], [-0.006, 5.443, 5.781], [-1.933, 1.358, 5.776], [-3.858, 9.533, 7.695], [-0.011, 4.072, 7.7], [-3.859, 4.085, 7.714], [-5.785, 8.168, 7.709], [-1.94, 2.71, 7.705], [-1.932, 8.167, 7.722], [-3.863, 10.899, 9.613], [-0.02, 5.428, 9.625], [-3.864, 5.45, 9.642], [1.904, 6.789, 9.624], [-5.79, 6.81, 9.642], [-1.931, 6.802, 9.657], [-3.847, 9.509, 11.507], [-0.05, 4.038, 11.531], [-3.865, 4.079, 11.565], [-5.791, 8.187, 11.561], [-1.964, 2.683, 11.559], [-1.931, 8.164, 11.59], [-3.834, 10.856, 13.404], [-0.055, 5.33, 13.473], [1.888, 6.719, 13.439], [-3.884, 5.368, 13.52], [-5.807, 6.914, 13.56], [-1.941, 6.918, 13.616], [-2.225, 8.528, 15.387], [-4.708, 8.097, 15.406], [0.601, 2.16, 15.474], [1.29, 4.66, 15.526], [-0.46, 6.681, 15.557], [-3.612, 3.692, 15.511], [-5.413, 5.534, 15.526], [-1.092, 4.16, 15.531], [-1.87, 1.795, 15.591], [-2.916, 6.081, 15.638], [-3.975, 10.438, 15.722], [-4.989, 4.18, 17.542], [1.714, 3.225, 17.547], [-0.063, 5.216, 17.576], [-3.542, 9.05, 17.588], [-4.303, 6.671, 17.585], [-0.737, 2.71, 17.574], [-1.822, 7.162, 17.594], [-6.739, 6.203, 17.587], [0.623, 7.684, 17.591], [-2.496, 4.662, 17.601], [2.367, 5.715, 17.607], [2.797, 4.267, 19.611], [-5.636, 7.25, 19.619], [-6.329, 4.756, 19.593], [1.022, 6.254, 19.638], [0.342, 3.772, 19.603], [-0.379, 1.289, 19.635], [-0.726, 8.242, 19.62], [-1.419, 5.741, 19.628], [-2.118, 3.258, 19.623], [-3.175, 7.713, 19.647], [-3.885, 5.247, 19.608], [1.43, 4.827, 21.654], [0.711, 2.354, 21.659], [-3.821, 10.763, 21.66], [-0.342, 6.824, 21.665], [-1.022, 4.331, 21.65], [-1.734, 1.846, 21.675], [-2.081, 8.803, 21.664], [-2.782, 6.299, 21.664], [-3.476, 3.844, 21.656], [-4.537, 8.289, 21.663], [-5.236, 5.819, 21.648], [0.074, 5.4, 23.685], [-0.638, 2.926, 23.699], [2.539, 5.874, 23.704], [-1.695, 7.393, 23.702], [-2.359, 4.895, 23.701], [0.766, 7.886, 23.698], [-3.443, 9.344, 23.705], [-4.138, 6.869, 23.704], [-4.823, 4.408, 23.689], [1.809, 3.415, 23.697], [-6.578, 6.389, 23.703]]}}], "notes_on_the_results": {"notes": ["in cell 3 the two interfaces together are rich in the semiconductor's anions, as the search could choose among a face's endings and add atoms; a real contact with fewer to draw on could have another barrier", "the chemical potentials given are in the middle of the range that the two crystals allow; the search could add or remove atoms at those, as if from a reservoir, and the interface energy includes what that gained; had the two crystals been their only source, with pure elements left over, the same cells would give about 1.2 J/m², or less if those elements reacted in turn"]}, "run_times": ["structure search with the learned potential PET-MAD, 8 runs (149 to 225 atoms): 557 to 1,158 s each on 16 vCPUs (AMD EPYC, Intel Xeon).", "r²SCAN relaxation in our DFT code, 2 runs (225 atoms): 468 to 531 s each on 60 vCPUs (AMD EPYC).", "r²SCAN single point in our DFT code (225 atoms): 795 s on 60 vCPUs (AMD EPYC).", "r²SCAN single point in our DFT code, 2 runs (167 to 225 atoms): 147 to 415 s each on 60 vCPUs (AMD EPYC).", "r²SCAN relaxation in our DFT code, 2 runs (152 to 167 atoms): 163 to 311 s each on 16 vCPUs (AMD EPYC).", "r²SCAN single point in our DFT code (152 atoms): 208 s on 16 vCPUs (AMD EPYC)."]}